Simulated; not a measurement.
{"formula": "Ba2TiNbO6", "space_group": "Fm-3m", "property": "Bader charges", "method": {"name": "r²SCAN+U (U = 1.4 eV on Ti), with Bader's analysis of the density", "program": "our DFT code", "known_error": "In our tests on over 100 crystals, our DFT code's and VASP's mean charges of an element differed by 0.01 e in the median, and by about 0.3 e at most, in perchlorates, where our DFT code's match a calculation with all the electrons."}, "notes": ["A Bader charge is not an oxidation state: in a salt it's usually smaller, and in an alloy it also counts how the atoms share the space.", "Our own script averages the atoms' charges, and gives any maximum of the density on a bond between two like atoms of a non-metal or metalloid to those atoms.", "Electrons between the atoms, as in an electride, count as an atom's unless the density has a maximum there.", "The remaining notes are on the crystal's structure and ground state.", "r²SCAN+U can choose the wrong magnetic order, or give one to a crystal that really has none."], "caution": "The crystal's structure or ground state is in some doubt; see the notes after the results.", "values": {"mean_charges_e": {"Ba": 1.57, "Ti": 2.23, "Nb": 2.64, "O": -1.33}, "mean_basin_volumes_Å3": {"Ba": 20.8, "Ti": 7.4, "Nb": 9.4, "O": 12.4}}, "structure": {"cell": {"a": 8.102}, "sites": [["Ba", "8c", 0.25, 0.25, 0.25], ["Ti", "4a", 0, 0, 0], ["Nb", "4b", 0.5, 0.5, 0.5], ["O", "24e", 0.2493, 0, 0]], "relaxed_in": "r²SCAN+U (U = 1.4 eV on Ti)", "starting_structure": "a calculated one from the Alexandria database"}, "ground_state": {"method": "r²SCAN+U", "program": "our DFT code", "energy_above_hull_meV_per_atom": 0, "magnetic_order": "ferromagnetic"}, "notes_on_the_results": {"notes": ["The remaining notes are on the crystal's structure and ground state.", "Relaxing the crystal in its magnetic order failed or led to another order, so its structure is not its own minimum.", "The crystal comes out as a metal with its U, which suits insulators: a U favours moments, and an order of charges or orbitals that would open a gap can be missed."]}, "run_times": {"this_property": ["Our DFT code, r²SCAN+U single point with Bader charges (10 atoms, 9×9×9 k-mesh, spin-polarised): 31 s on 4 vCPUs (AMD EPYC)."]}}